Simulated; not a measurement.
{"material": "amorphous Zn₀.₇Ti₀.₃O₁.₁₁N₀.₁₂ on monolayer MoTe₂", "family": "amorphous insulators on monolayer channels", "design": {"channel": "MoTe2", "host": "Zn", "guest": "Ti", "share": 0.3, "nitrogen": 0.1}, "what": "one periodic stack of amorphous Zn₀.₇Ti₀.₃O₁.₁₁N₀.₁₂ and monolayer MoTe₂, with two interfaces", "formula": "Mo12Ti23Zn54H8N10O89Te24", "method": "A stack is periodic, with one perfect trigonal prismatic sheet of 12 formula units between the two faces of a film of the insulator. The film was melted and quenched alone by the learned potential PET-MAD, with every mass set to 25 u, and four hydrogens on each face, which extra anions balance (two H₂O in an oxide). Restraints kept it within 21 Å, the anions apart, and each hydrogen on an anion near its face. That potential, with D3's dispersion, laid the sheet on the film and set the stack's height. Then r²SCAN+rVV10 relaxed its atoms for up to about eight steps at Γ, and r²SCAN at one other k-point lined up the sheet and the film's middle by the potentials at their atoms. The insulator's edges are medians over 6 cells of the glass alone, which PET-MAD quenched and r²SCAN relaxed. They are from PBE0 with 1/ε∞ of exact exchange, in one snapshot of PET-MAD's zero-point and 300 K vibrations. The sheet is cut from the 2H crystal, as r²SCAN+rVV10 relaxes that. Its edges are the free sheet's in HSE06, each moved as spin–orbit coupling moves r²SCAN's. The code is our DFT code, but for the crystal, the spin–orbit shifts and the glass's ε∞, which are VASP's.", "check_against_measurements": {"summary": "This method failed its check, against 20 barriers for holes by photoemission on MoS₂ and WS₂ of one or more layers. A change of insulator was 1.31 eV off (root mean square), where 0.5 was allowed and predicting no change gives 1.28. The values were 1.0 eV off, and the worst, one each of TiO₂ and ZnO, 2.5 eV. Three changes of channel on silica were 0.95 eV off, against 0.57. Six conduction edges by internal photoemission were from 0.4 eV too low to 1.4 eV too high. These figures are from before hydrogen was tethered to the anions in the melt. The channel's gap, which the barrier for electrons subtracts, is unchecked, as are the density, the permittivity and the bonds.", "properties": {}}, "caveats": ["The barriers rest on the dipoles of the film's faces, which the potential and the assumed amount of hydrogen set, and the standard errors leave that out. The potential feels no long-range field, and nothing keeps a film unpolarised. So a stack's barriers are for the film's middle, between faces whose own can differ by 2 eV. An insulator that is grown on a sheet may meet it quite differently, and its screening of the sheet's gap isn't included.", "A stack has a gap if r²SCAN gives it over 0.3 eV at its one k-point. The others are averaged in, and the mean is unsound if they are the majority.", "By our own rule, a cell is partly crystallised if its cations' strongest Bragg peak is over half a perfect crystal's. Glassy ones have 0.15 to 0.4 of it, and some lie between.", "The hybrid's gaps of these glasses can miss those of real films by about 2 eV either way. Silica's is 9.9 eV against a measured 8.9 (Afanas'ev and Stesmans, 2000).", "The quick quench leaves defects in some films, such as molecules of water, or silicon with under four anions."], "this_stack": {"electron_barrier_ev": 0.919, "hole_barrier_ev": 1.656, "r2scan_gap_at_one_k_point_ev": 1.502}, "mean_of_all_stacks": {"electron_barrier_ev": 0.998, "hole_barrier_ev": 1.577, "percent_with_a_gap": 100.0}, "partly_crystallised": false, "strongest_bragg_peak_of_the_cations": 0.187, "closest_pair_across_without_hydrogen": {"atoms": "Te–Zn", "angstrom": 2.96}, "hydrogens_on_no_anion": 0, "oxygens_with_two_or_more_hydrogens": 0, "quench_ps": 16.2, "structure_from_learned_potential": {"lattice_angstrom": [[12.271, 0.0, 0.0], [-6.135, 10.627, 0.0], [0.0, 0.0, 25.915]], "sites_fractional": [["Mo", 0.1677, 0.627, 0.0643], ["Te", 0.8362, 0.2955, 0.9924], ["Te", 0.8344, 0.2931, 0.1327], ["Mo", 0.3336, 0.961, 0.0631], ["Te", 0.0022, 0.6268, 0.9944], ["Te", 0.0009, 0.6277, 0.1326], ["Mo", 0.1668, 0.128, 0.0634], ["Te", 0.8347, 0.7921, 0.993], ["Te", 0.8351, 0.7956, 0.1321], ["Mo", 0.3359, 0.4637, 0.0639], ["Te", 0.002, 0.1287, 0.9929], ["Te", 0.0001, 0.127, 0.1324], ["Mo", 0.5028, 0.7948, 0.0631], ["Te", 0.1676, 0.46, 0.995], ["Te", 0.1673, 0.4601, 0.1334], ["Mo", 0.5025, 0.2943, 0.0636], ["Te", 0.1666, 0.9613, 0.994], ["Te", 0.1683, 0.9618, 0.1326], ["Mo", 0.6687, 0.6276, 0.0632], ["Te", 0.3356, 0.2966, 0.9954], ["Te", 0.3344, 0.295, 0.1323], ["Mo", 0.8355, 0.9612, 0.062], ["Te", 0.5027, 0.6277, 0.9938], ["Te", 0.503, 0.6292, 0.1327], ["Mo", 0.6715, 0.1278, 0.0615], ["Te", 0.3341, 0.7942, 0.996], ["Te", 0.3352, 0.7947, 0.1328], ["Mo", 0.8347, 0.4598, 0.0633], ["Te", 0.5018, 0.1283, 0.9937], ["Te", 0.5045, 0.1238, 0.1298], ["Mo", 0.0015, 0.7943, 0.0633], ["Te", 0.6679, 0.4599, 0.9938], ["Te", 0.6689, 0.4614, 0.1327], ["Mo", 0.0003, 0.2935, 0.0633], ["Te", 0.6682, 0.9595, 0.9924], ["Te", 0.6701, 0.9619, 0.1318], ["O", 0.9561, 0.0526, 0.7614], ["O", 0.7322, 0.0917, 0.6728], ["O", 0.8487, 0.9168, 0.5374], ["Zn", 0.5918, 0.1981, 0.3867], ["Zn", 0.0269, 0.5367, 0.605], ["Zn", 0.848, 0.4185, 0.3776], ["Ti", 0.8906, 0.2442, 0.6392], ["Zn", 0.6304, 0.137, 0.711], ["Zn", 0.858, 0.7757, 0.7751], ["O", 0.4413, 0.434, 0.5307], ["Zn", 0.3781, 0.5044, 0.7322], ["Ti", 0.3225, 0.3112, 0.8235], ["O", 0.4495, 0.6459, 0.3677], ["N", 0.9593, 0.5334, 0.433], ["N", 0.0821, 0.9795, 0.5886], ["O", 0.4913, 0.1405, 0.5751], ["Zn", 0.6451, 0.4248, 0.4528], ["Ti", 0.6312, 0.4935, 0.7324], ["O", 0.736, 0.2579, 0.6041], ["O", 0.6835, 0.652, 0.3246], ["O", 0.9427, 0.1752, 0.2679], ["Zn", 0.3686, 0.7766, 0.7069], ["Zn", 0.7215, 0.4631, 0.861], ["O", 0.8557, 0.5145, 0.5939], ["O", 0.2136, 0.2357, 0.4257], ["O", 0.5058, 0.3758, 0.7905], ["Zn", 0.1988, 0.0138, 0.6433], ["O", 0.5917, 0.0396, 0.8544], ["O", 0.9981, 0.7895, 0.3784], ["O", 0.0501, 0.9907, 0.4747], ["Ti", 0.6565, 0.2172, 0.5422], ["Ti", 0.7437, 0.3946, 0.6443], ["Zn", 0.0916, 0.4773, 0.3135], ["Zn", 0.5951, 0.7638, 0.3323], ["Zn", 0.1601, 0.4704, 0.6889], ["Zn", 0.4642, 0.1977, 0.6455], ["O", 0.6401, 0.0664, 0.5265], ["O", 0.8085, 0.3433, 0.506], ["N", 0.6781, 0.6554, 0.7572], ["Zn", 0.5777, 0.4786, 0.359], ["O", 0.6738, 0.3931, 0.3827], ["Zn", 0.058, 0.7233, 0.4294], ["O", 0.3289, 0.4838, 0.609], ["Zn", 0.3287, 0.7955, 0.8768], ["Zn", 0.0536, 0.2628, 0.3843], ["N", 0.0475, 0.4029, 0.6317], ["O", 0.6413, 0.8861, 0.5661], ["O", 0.8992, 0.5918, 0.8689], ["O", 0.7317, 0.4486, 0.7767], ["Zn", 0.6182, 0.9567, 0.2634], ["O", 0.7114, 0.9397, 0.786], ["Zn", 0.4651, 0.1186, 0.8671], ["O", 0.5678, 0.2884, 0.5001], ["Zn", 0.1975, 0.351, 0.474], ["N", 0.3547, 0.8883, 0.5355], ["Zn", 0.7576, 0.1949, 0.8463], ["Zn", 0.3094, 0.6718, 0.3879], ["O", 0.2232, 0.3475, 0.6969], ["O", 0.1937, 0.8804, 0.3019], ["O", 0.4405, 0.1243, 0.7874], ["Zn", 0.9054, 0.6812, 0.6499], ["O", 0.3531, 0.658, 0.9006], ["Ti", 0.0753, 0.7088, 0.7237], ["O", 0.0659, 0.6726, 0.6556], ["N", 0.4812, 0.1452, 0.3269], ["O", 0.2335, 0.2093, 0.7738], ["O", 0.761, 0.221, 0.3952], ["O", 0.3427, 0.956, 0.8902], ["Ti", 0.0787, 0.9117, 0.3306], ["O", 0.1507, 0.27, 0.5377], ["Zn", 0.8143, 0.0169, 0.7142], ["O", 0.9691, 0.7718, 0.7231], ["O", 0.7058, 0.9436, 0.3296], ["O", 0.627, 0.281, 0.8602], ["N", 0.6731, 0.1334, 0.2547], ["Ti", 0.9079, 0.5211, 0.5002], ["Zn", 0.3407, 0.5009, 0.3242], ["Ti", 0.5602, 0.9335, 0.801], ["O", 0.8187, 0.0731, 0.4658], ["O", 0.4923, 0.0696, 0.4416], ["O", 0.8599, 0.745, 0.5895], ["O", 0.3458, 0.0203, 0.6653], ["O", 0.9702, 0.1668, 0.6712], ["O", 0.7814, 0.5659, 0.4927], ["O", 0.0548, 0.3069, 0.7675], ["Zn", 0.1513, 0.3742, 0.5877], ["O", 0.3627, 0.2181, 0.8731], ["Ti", 0.9845, 0.8724, 0.5376], ["O", 0.307, 0.1491, 0.5027], ["Zn", 0.1898, 0.7511, 0.5217], ["N", 0.7814, 0.8861, 0.6571], ["Ti", 0.5866, 0.2751, 0.7897], ["O", 0.8499, 0.3634, 0.6835], ["Zn", 0.8881, 0.0203, 0.3059], ["O", 0.2535, 0.9637, 0.4254], ["Zn", 0.1823, 0.1433, 0.5566], ["O", 0.2378, 0.8168, 0.7378], ["O", 0.1382, 0.5016, 0.844], ["Zn", 0.326, 0.0121, 0.3509], ["O", 0.9071, 0.3701, 0.8411], ["O", 0.4914, 0.8436, 0.4587], ["Zn", 0.9075, 0.9857, 0.4374], ["O", 0.507, 0.9632, 0.7384], ["O", 0.4164, 0.677, 0.5385], ["O", 0.5769, 0.5358, 0.4308], ["O", 0.2446, 0.6273, 0.3145], ["Ti", 0.4673, 0.5813, 0.5713], ["O", 0.2956, 0.6024, 0.7259], ["O", 0.3405, 0.2291, 0.6067], ["Zn", 0.2637, 0.2621, 0.3536], ["Ti", 0.8686, 0.9997, 0.8206], ["O", 0.9203, 0.4037, 0.3128], ["Ti", 0.2027, 0.0813, 0.4435], ["O", 0.7834, 0.8157, 0.4228], ["Zn", 0.6266, 0.9253, 0.6429], ["O", 0.161, 0.361, 0.3284], ["O", 0.4249, 0.7836, 0.8155], ["O", 0.878, 0.1591, 0.5754], ["Ti", 0.1089, 0.1925, 0.7266], ["Ti", 0.0094, 0.5469, 0.8391], ["O", 0.1879, 0.3069, 0.8579], ["O", 0.2759, 0.5209, 0.4447], ["O", 0.3876, 0.8705, 0.3646], ["Zn", 0.1152, 0.5242, 0.4558], ["Zn", 0.3924, 0.9457, 0.6082], ["Zn", 0.758, 0.0667, 0.3832], ["Zn", 0.8306, 0.719, 0.8794], ["O", 0.9363, 0.0904, 0.3764], ["Zn", 0.3164, 0.5972, 0.8263], ["Ti", 0.7819, 0.0345, 0.5332], ["Ti", 0.4651, 0.3077, 0.5494], ["O", 0.4669, 0.2216, 0.2284], ["Zn", 0.4399, 0.5586, 0.4353], ["Zn", 0.8346, 0.7732, 0.3611], ["Zn", 0.7249, 0.5584, 0.5644], ["O", 0.4496, 0.8444, 0.6417], ["O", 0.6636, 0.5784, 0.8789], ["Zn", 0.5728, 0.5782, 0.821], ["N", 0.4165, 0.3935, 0.3234], ["O", 0.0075, 0.5669, 0.7675], ["Zn", 0.3557, 0.9932, 0.7402], ["Zn", 0.8319, 0.2488, 0.2787], ["Ti", 0.7325, 0.7966, 0.5898], ["Zn", 0.71, 0.682, 0.4687], ["Zn", 0.8614, 0.2547, 0.459], ["Ti", 0.3836, 0.9015, 0.4312], ["O", 0.0373, 0.7685, 0.5078], ["Zn", 0.9669, 0.0058, 0.6404], ["Ti", 0.0496, 0.3198, 0.8339], ["Ti", 0.4854, 0.8461, 0.5269], ["Zn", 0.8534, 0.392, 0.7572], ["O", 0.3913, 0.4966, 0.8084], ["O", 0.1799, 0.0712, 0.359], ["O", 0.2232, 0.7278, 0.4415], ["Zn", 0.453, 0.2744, 0.2985], ["O", 0.6439, 0.661, 0.538], ["O", 0.0741, 0.571, 0.5312], ["N", 0.8874, 0.8657, 0.8399], ["Zn", 0.3509, 0.3608, 0.649], ["O", 0.9373, 0.895, 0.2997], ["O", 0.5797, 0.674, 0.6267], ["O", 0.4869, 0.4606, 0.6958], ["O", 0.5956, 0.2789, 0.6942], ["O", 0.4286, 0.927, 0.2528], ["O", 0.1457, 0.7148, 0.8612], ["O", 0.9039, 0.1518, 0.8546], ["Ti", 0.5124, 0.0992, 0.2602], ["O", 0.1187, 0.0751, 0.6877], ["O", 0.5764, 0.783, 0.2558], ["Zn", 0.2989, 0.7985, 0.2938], ["O", 0.6005, 0.3938, 0.5946], ["Zn", 0.4009, 0.0586, 0.5074], ["Zn", 0.6722, 0.7276, 0.6938], ["O", 0.749, 0.5386, 0.6777], ["O", 0.0367, 0.3391, 0.4453], ["O", 0.7116, 0.2209, 0.7744], ["H", 0.0273, 0.2341, 0.28], ["H", 0.5179, 0.29, 0.2052], ["H", 0.5, 0.7324, 0.2369], ["H", 0.6973, 0.6515, 0.288], ["H", 0.2654, 0.9505, 0.9014], ["H", 0.2784, 0.5943, 0.9177], ["H", 0.3123, 0.1999, 0.9039], ["H", 0.1113, 0.7692, 0.8673]]}, "structure_after_r2scan": {"lattice_angstrom": [[12.271, 0.0, 0.0], [-6.135, 10.627, 0.0], [0.0, 0.0, 25.915]], "sites_fractional": [["Mo", 0.168, 0.5966, 0.0646], ["Te", 0.8402, 0.2681, 0.9943], ["Te", 0.8398, 0.267, 0.1314], ["Mo", 0.3375, 0.9386, 0.0647], ["Te", 0.0072, 0.6, 0.9936], ["Te", 0.0051, 0.6, 0.1344], ["Mo", 0.1646, 0.0951, 0.0643], ["Te", 0.8392, 0.7659, 0.9953], ["Te", 0.8379, 0.7681, 0.1305], ["Mo", 0.3392, 0.4416, 0.0639], ["Te", 0.0064, 0.1015, 0.9922], ["Te", 0.0031, 0.0999, 0.1341], ["Mo", 0.5107, 0.7681, 0.0636], ["Te", 0.1725, 0.4356, 0.9935], ["Te", 0.1713, 0.4333, 0.1345], ["Mo", 0.5101, 0.2679, 0.0642], ["Te", 0.1708, 0.9339, 0.9945], ["Te", 0.1704, 0.9333, 0.1351], ["Mo", 0.6668, 0.5969, 0.0627], ["Te", 0.3373, 0.2681, 0.9987], ["Te", 0.3369, 0.2684, 0.1313], ["Mo", 0.8392, 0.9391, 0.0622], ["Te", 0.505, 0.6018, 0.9922], ["Te", 0.5063, 0.6019, 0.134], ["Mo", 0.671, 0.0975, 0.0625], ["Te", 0.3385, 0.77, 0.9979], ["Te", 0.3394, 0.7673, 0.1324], ["Mo", 0.8402, 0.4375, 0.0633], ["Te", 0.5051, 0.1014, 0.9941], ["Te", 0.5084, 0.0995, 0.1324], ["Mo", 0.0091, 0.766, 0.0638], ["Te", 0.672, 0.4331, 0.9933], ["Te", 0.6748, 0.437, 0.1326], ["Mo", 0.0097, 0.267, 0.0632], ["Te", 0.6715, 0.9335, 0.9918], ["Te", 0.6743, 0.9358, 0.1332], ["O", 0.9587, 0.0612, 0.7619], ["O", 0.7297, 0.0945, 0.6705], ["O", 0.8461, 0.9227, 0.5372], ["Zn", 0.5891, 0.2045, 0.3876], ["Zn", 0.0267, 0.5414, 0.6068], ["Zn", 0.8479, 0.426, 0.378], ["Ti", 0.8895, 0.2481, 0.6376], ["Zn", 0.6393, 0.1542, 0.7086], ["Zn", 0.8497, 0.7759, 0.777], ["O", 0.4409, 0.4416, 0.5293], ["Zn", 0.3674, 0.4955, 0.7315], ["Ti", 0.3155, 0.3102, 0.8236], ["O", 0.45, 0.6521, 0.3685], ["N", 0.964, 0.543, 0.4322], ["N", 0.0826, 0.9907, 0.5868], ["O", 0.4962, 0.1598, 0.5713], ["Zn", 0.6509, 0.4398, 0.4514], ["Ti", 0.6286, 0.4967, 0.7326], ["O", 0.7366, 0.267, 0.6015], ["O", 0.6845, 0.6596, 0.3233], ["O", 0.9473, 0.1856, 0.2674], ["Zn", 0.3604, 0.7654, 0.7222], ["Zn", 0.7191, 0.4674, 0.8623], ["O", 0.8568, 0.5217, 0.5946], ["O", 0.2146, 0.2438, 0.4253], ["O", 0.5048, 0.3795, 0.7899], ["Zn", 0.2014, 0.0187, 0.6393], ["O", 0.5888, 0.0413, 0.8539], ["O", 0.9973, 0.7982, 0.3779], ["O", 0.0485, 0.9994, 0.474], ["Ti", 0.657, 0.2239, 0.5393], ["Ti", 0.7407, 0.3998, 0.6436], ["Zn", 0.093, 0.4857, 0.3153], ["Zn", 0.5947, 0.7694, 0.3326], ["Zn", 0.1266, 0.4453, 0.7035], ["Zn", 0.4611, 0.1903, 0.6427], ["O", 0.6355, 0.0679, 0.5264], ["O", 0.811, 0.3495, 0.504], ["N", 0.6711, 0.6571, 0.7581], ["Zn", 0.579, 0.4868, 0.3578], ["O", 0.6745, 0.401, 0.3817], ["Zn", 0.0597, 0.7352, 0.4297], ["O", 0.3337, 0.4941, 0.6096], ["Zn", 0.3292, 0.7977, 0.8699], ["Zn", 0.0587, 0.2701, 0.3841], ["N", 0.0436, 0.4073, 0.6361], ["O", 0.6403, 0.8939, 0.5695], ["O", 0.8963, 0.5967, 0.87], ["O", 0.7281, 0.4522, 0.778], ["Zn", 0.6173, 0.9586, 0.263], ["O", 0.7125, 0.9482, 0.7826], ["Zn", 0.4598, 0.118, 0.8673], ["O", 0.5752, 0.3049, 0.4987], ["Zn", 0.1968, 0.3574, 0.4754], ["N", 0.3538, 0.8896, 0.5437], ["Zn", 0.7523, 0.1991, 0.8469], ["Zn", 0.3137, 0.6828, 0.3884], ["O", 0.2186, 0.3432, 0.6938], ["O", 0.1938, 0.8885, 0.3009], ["O", 0.4355, 0.1294, 0.7889], ["Zn", 0.905, 0.6871, 0.6502], ["O", 0.362, 0.665, 0.8898], ["Ti", 0.0726, 0.7149, 0.7255], ["O", 0.0668, 0.6811, 0.657], ["N", 0.4831, 0.1528, 0.3262], ["O", 0.2338, 0.2107, 0.772], ["O", 0.7581, 0.2253, 0.3947], ["O", 0.3409, 0.9538, 0.8901], ["Ti", 0.078, 0.9192, 0.3295], ["O", 0.1532, 0.284, 0.5405], ["Zn", 0.8143, 0.022, 0.7132], ["O", 0.9637, 0.7737, 0.7255], ["O", 0.7072, 0.9481, 0.3288], ["O", 0.6231, 0.2833, 0.8624], ["N", 0.6768, 0.1361, 0.2556], ["Ti", 0.9102, 0.5264, 0.4993], ["Zn", 0.3431, 0.5094, 0.3233], ["Ti", 0.5624, 0.9446, 0.7975], ["O", 0.8143, 0.0766, 0.4655], ["O", 0.4858, 0.0784, 0.4447], ["O", 0.8634, 0.7537, 0.5896], ["O", 0.3422, 0.0153, 0.6639], ["O", 0.9685, 0.168, 0.6699], ["O", 0.7888, 0.5775, 0.492], ["O", 0.051, 0.3208, 0.7643], ["Zn", 0.1548, 0.385, 0.5934], ["O", 0.3584, 0.2181, 0.8727], ["Ti", 0.9852, 0.8806, 0.5367], ["O", 0.3041, 0.1494, 0.5015], ["Zn", 0.1918, 0.7553, 0.5217], ["N", 0.781, 0.8893, 0.6576], ["Ti", 0.5827, 0.2783, 0.7927], ["O", 0.8412, 0.3614, 0.6839], ["Zn", 0.8901, 0.0297, 0.3048], ["O", 0.2496, 0.969, 0.4218], ["Zn", 0.186, 0.156, 0.5555], ["O", 0.2344, 0.8222, 0.7418], ["O", 0.1305, 0.4999, 0.8462], ["Zn", 0.3239, 0.0242, 0.3481], ["O", 0.901, 0.3727, 0.8423], ["O", 0.4869, 0.8544, 0.4585], ["Zn", 0.9078, 0.9951, 0.4365], ["O", 0.5154, 0.988, 0.7384], ["O", 0.4231, 0.6889, 0.538], ["O", 0.5797, 0.5462, 0.4296], ["O", 0.2458, 0.6365, 0.3152], ["Ti", 0.4691, 0.5876, 0.5699], ["O", 0.2755, 0.5855, 0.7372], ["O", 0.3431, 0.2339, 0.6057], ["Zn", 0.2673, 0.2706, 0.3526], ["Ti", 0.8669, 0.0057, 0.8202], ["O", 0.9215, 0.4121, 0.3135], ["Ti", 0.2019, 0.0877, 0.4426], ["O", 0.7837, 0.825, 0.4215], ["Zn", 0.6179, 0.9234, 0.6461], ["O", 0.1642, 0.3712, 0.3284], ["O", 0.4197, 0.791, 0.8036], ["O", 0.8787, 0.1687, 0.573], ["Ti", 0.1085, 0.1884, 0.7243], ["Ti", 0.0035, 0.5489, 0.8401], ["O", 0.1767, 0.3022, 0.8554], ["O", 0.2765, 0.5294, 0.4458], ["O", 0.3922, 0.8801, 0.3633], ["Zn", 0.1164, 0.5301, 0.454], ["Zn", 0.3694, 0.9037, 0.6183], ["Zn", 0.7571, 0.0722, 0.3818], ["Zn", 0.8242, 0.7235, 0.8824], ["O", 0.936, 0.0993, 0.3757], ["Zn", 0.303, 0.5937, 0.8178], ["Ti", 0.7799, 0.0394, 0.5334], ["Ti", 0.4722, 0.3184, 0.5487], ["O", 0.4878, 0.2371, 0.2273], ["Zn", 0.4392, 0.5627, 0.4356], ["Zn", 0.8345, 0.7821, 0.3596], ["Zn", 0.7308, 0.5696, 0.5634], ["O", 0.4416, 0.8237, 0.656], ["O", 0.6582, 0.5801, 0.8797], ["Zn", 0.5644, 0.5753, 0.8216], ["N", 0.4185, 0.4017, 0.3215], ["O", 0.0058, 0.5696, 0.7679], ["Zn", 0.3564, 0.9992, 0.7401], ["Zn", 0.8332, 0.2551, 0.2809], ["Ti", 0.7328, 0.8026, 0.5906], ["Zn", 0.711, 0.693, 0.468], ["Zn", 0.8619, 0.2581, 0.4577], ["Ti", 0.3815, 0.9126, 0.4287], ["O", 0.0448, 0.783, 0.5071], ["Zn", 0.9658, 0.008, 0.6394], ["Ti", 0.0438, 0.3233, 0.8326], ["Ti", 0.4889, 0.8581, 0.5266], ["Zn", 0.8507, 0.3987, 0.757], ["O", 0.3827, 0.4899, 0.8088], ["O", 0.1797, 0.0804, 0.3569], ["O", 0.2263, 0.74, 0.4419], ["Zn", 0.4599, 0.2854, 0.2958], ["O", 0.6471, 0.6697, 0.5374], ["O", 0.0728, 0.5765, 0.5321], ["N", 0.8779, 0.8691, 0.8414], ["Zn", 0.3547, 0.3672, 0.6467], ["O", 0.9367, 0.9023, 0.2984], ["O", 0.5831, 0.6754, 0.626], ["O", 0.4848, 0.4645, 0.6959], ["O", 0.5914, 0.2837, 0.6903], ["O", 0.4302, 0.9327, 0.252], ["O", 0.1433, 0.716, 0.8612], ["O", 0.8978, 0.1566, 0.8533], ["Ti", 0.5171, 0.1051, 0.2599], ["O", 0.1173, 0.0704, 0.6873], ["O", 0.5687, 0.7833, 0.2559], ["Zn", 0.2996, 0.8075, 0.2937], ["O", 0.6025, 0.4086, 0.5942], ["Zn", 0.3929, 0.0548, 0.5131], ["Zn", 0.6669, 0.7276, 0.6935], ["O", 0.7497, 0.5436, 0.6789], ["O", 0.0372, 0.3443, 0.4451], ["O", 0.7089, 0.2286, 0.7749], ["H", 0.0327, 0.2438, 0.2789], ["H", 0.5487, 0.304, 0.2056], ["H", 0.4865, 0.7357, 0.2404], ["H", 0.6975, 0.6595, 0.2865], ["H", 0.259, 0.9454, 0.894], ["H", 0.2928, 0.6017, 0.9098], ["H", 0.3302, 0.2221, 0.9072], ["H", 0.1074, 0.7679, 0.8698]]}, "definitions": "The barrier for holes is the channel's valence edge less the insulator's, and that for electrons is the insulator's conduction edge less the channel's. By our own rule, the glass's valence edge passes over one filled level for every 20 anions, which in oxides usually puts it 0.2 to 0.7 eV under the highest, and with nitrogen can put it further. Its conduction edge passes over up to as many empty levels that are spread over fewer than ten atoms.", "run_times": ["r²SCAN and HSE06 on the channel in our DFT code, 2 runs (3 to 12 atoms): 17 to 235 s each on 16 vCPUs (AMD EPYC, Intel Xeon).", "melt, quench and vibrations of the glass with PET-MAD, 6 runs (127 atoms): 1,674 to 3,552 s each on 4 vCPUs (AMD EPYC, Intel Xeon).", "r²SCAN relaxation of the glass in our DFT code, 6 runs (127 atoms): 300 to 844 s each on 16 vCPUs (AMD EPYC, Intel Xeon).", "levels of the glass in our DFT code, once with HSE06 and twice with dielectric-dependent PBE0, 6 runs (127 atoms): 489 to 1,199 s each on 16 vCPUs (AMD EPYC, Intel Xeon).", "melt and quench of the film with PET-MAD, 16 runs (184 atoms): 2,825 to 3,711 s each on 4 vCPUs (AMD EPYC).", "relaxation of the sheet on the film with PET-MAD and D3, 16 runs (220 atoms): 609 to 1,200 s each on 4 vCPUs (AMD EPYC).", "r²SCAN+rVV10 relaxation of the stack in our DFT code, 16 runs (220 atoms): 137 to 630 s each on 16 vCPUs (AMD EPYC, Intel Xeon)."]}